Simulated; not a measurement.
{"material": "amorphous Sb₄₃Ge₂₆Te₃₁", "nominal_atomic_percent": {"Ge": 26.0, "Sb": 43.0, "Te": 31.0}, "how_its_cells_were_made": "A learned potential (a NEP) cooled 6 melts of about 99 atoms (starting temperature 1200 K) at 0.7 K/ps, under 0.3 GPa, and another, PET-MAD, annealed them. VASP, in r²SCAN+rVV10 without spin, then relaxed each glass's atoms and volume at 0 K. The melts were cooled under a load, which was chosen to bring six trial glasses near their measured densities. So fast a quench leaves more disorder than a real glass has, and the composition may really crystallise or unmix.", "cell": "Number 4 of 6. One cell's values scatter about the glass's.", "atoms_in_the_cell": {"Ge": 26, "Sb": 42, "Te": 31}, "structure": {"method": "A learned potential's quench, last relaxed in r²SCAN+rVV10 by our DFT code.", "cubic_cell_side_angstrom": 14.638, "positions_angstrom": {"Ge": [[7.07, 13.02, 9.33], [14.33, 8.23, 9.42], [1.97, 1.16, 1.06], [14.28, 12.38, 11.15], [3.28, 9.36, 0.64], [9.94, 3.54, 13.93], [10.01, 4.91, 6.26], [12.4, 4.37, 11.88], [12.74, 1.07, 13.93], [11.34, 7.79, 11.07], [1.36, 3.28, 14.59], [7.97, 8.73, 1.51], [8.41, 3.0, 6.47], [2.15, 8.8, 6.44], [4.65, 9.99, 3.81], [2.28, 6.74, 11.46], [14.54, 4.03, 10.68], [11.18, 7.88, 3.26], [0.92, 6.05, 9.54], [8.95, 7.13, 6.5], [5.81, 9.12, 0.13], [2.3, 5.04, 1.49], [7.38, 9.77, 11.41], [1.55, 13.9, 14.22], [3.49, 8.94, 11.09], [6.22, 9.27, 7.64]], "Sb": [[9.74, 2.02, 1.49], [7.58, 9.82, 3.93], [7.22, 13.61, 5.31], [10.52, 9.78, 9.44], [11.8, 12.48, 4.9], [12.06, 5.67, 7.74], [13.48, 3.12, 0.84], [2.7, 5.71, 7.56], [1.79, 2.63, 12.02], [5.29, 0.59, 9.47], [13.4, 13.6, 2.71], [12.43, 8.88, 7.49], [5.01, 13.04, 1.14], [11.21, 0.15, 6.62], [6.59, 4.73, 8.92], [11.76, 5.5, 14.28], [1.52, 7.63, 1.81], [2.88, 11.49, 2.32], [4.99, 1.0, 12.33], [14.12, 3.79, 6.95], [2.02, 1.3, 7.66], [12.66, 2.21, 5.08], [13.69, 8.74, 11.99], [11.11, 2.0, 12.06], [4.23, 0.9, 2.38], [0.29, 11.86, 0.86], [9.16, 1.04, 4.81], [5.88, 2.85, 0.4], [3.94, 3.58, 9.28], [7.89, 0.95, 12.19], [3.86, 13.02, 13.14], [0.21, 1.63, 3.06], [11.48, 13.7, 0.53], [3.59, 13.74, 4.65], [10.15, 9.22, 5.32], [0.01, 0.24, 12.3], [6.06, 4.26, 6.08], [11.01, 4.25, 3.87], [9.86, 9.99, 14.6], [13.74, 11.46, 6.9], [10.56, 5.35, 10.17], [8.44, 7.84, 9.02]], "Te": [[5.73, 7.83, 12.48], [7.92, 0.21, 0.24], [5.45, 10.94, 9.85], [4.74, 7.27, 8.85], [9.64, 7.56, 13.07], [8.69, 12.27, 7.32], [6.64, 6.97, 5.32], [7.61, 4.28, 13.12], [1.85, 4.01, 3.88], [12.55, 13.0, 9.3], [8.26, 2.2, 8.95], [0.39, 6.65, 13.33], [8.84, 13.02, 11.25], [13.09, 6.17, 3.86], [0.3, 9.76, 4.74], [3.98, 4.77, 11.91], [4.65, 1.21, 6.32], [7.56, 3.38, 2.64], [13.69, 2.03, 9.1], [3.52, 7.55, 3.9], [0.97, 14.11, 5.64], [6.92, 11.29, 13.64], [12.22, 9.49, 1.51], [12.53, 11.83, 13.29], [4.81, 5.45, 1.03], [1.45, 10.1, 8.93], [8.35, 12.36, 3.02], [2.1, 10.31, 13.15], [4.05, 10.79, 6.3], [2.72, 13.9, 9.42], [9.24, 6.47, 2.17]]}}, "density": {"method": "The volume that VASP's r²SCAN+rVV10 gave after the learned potential's quench.", "known_error": "It was about 4% under the measured density in 32 chalcogenide glasses and films.", "g_per_cm3": 5.8}, "thermal_conductivity": {"method": "Calculated by the harmonic theory of Allen and Feldman, in r²SCAN+rVV10 without spin, by our plane-wave PAW DFT code. That relaxed the cell's atoms again at its volume, to 0.003 eV/Å, and found its force constants by perturbation theory, at 300 eV and Γ. They were interpolated to 4×4×4 wavevectors. The long-ranged forces of the Born charges are left out in this cell, where the filled and empty levels at that k-point, which may be a defect's, lie within 0.5 eV, and the levels there are smeared by 0.05 eV. A mode's diffusivity sums its couplings to the others by the heat flux, and we gave that sum's delta function a Gaussian's standard deviation of 0.32 meV, which is four spacings of the lower half of the modes. The modes have Bose–Einstein statistics, and the structure is frozen at every temperature. Anharmonicity, the long free paths of sound waves, any electrons' heat and a film's interfaces are left out.", "known_error": "It usually reads low, and it failed its check on changes. For about 35 chalcogenide glasses and films at room temperature, it gave a median of about 0.75 of the measured value, and 0.6 to 1.15 for eight in ten. Most bulk selenides read about 0.7, as did Ge₂Sb₂Te₅, the best-measured film, while one laboratory's films and two Te-rich glasses mostly read high. It followed the changes among bulk Ge–Ga–Se glasses, but among like tellurides it did worse than assuming none. Other temperatures are unchecked, and many such glasses soften or crystallise below 600 K.", "at_300_k_w_per_m_k": 0.156, "along_x_y_and_z_at_300_k_w_per_m_k": [0.148, 0.163, 0.157], "by_temperature_w_per_m_k": {"100 K": 0.146, "150 K": 0.152, "200 K": 0.154, "250 K": 0.155, "300 K": 0.156, "400 K": 0.157, "500 K": 0.157, "600 K": 0.157}}, "run_times": ["r²SCAN+rVV10 relaxation, perturbation theory and Allen–Feldman sums in our DFT code (99 atoms): 1,040 s on 16 vCPUs (AMD EPYC)."]}